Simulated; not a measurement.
{"formula": "MgAl2Br8", "space_group": "C2/c", "property": "effective masses", "method": {"name": "r²SCAN+rVV10 without spin–orbit coupling or phonons, as the bare bands' conductivity masses, averaged over each edge's carriers at 300 K", "program": "The DFT code and BoltzTraP2 26.3.1", "known_error": "We have no test on bands as narrow as its holes', whose masses depend strongly on the functional, and whose real carriers often hop as small polarons, while in our tests the electrons' masses of 12 semiconductors were 8% off HSE06's."}, "notes": ["A carrier's mass is the harmonic mean over directions.", "The distance to the next band is the least at one k-point, among the states within 0.1 eV of the edge.", "Coordinates of k are in the reciprocal axes of the conventional cell.", "The remaining notes are on the crystal's structure and ground state.", "The gap of a halide in r²SCAN+rVV10 is typically 25 to 35% too narrow, by our tests."], "caution": "The crystal's structure or ground state is in some doubt; see the notes after the results.", "structure": {"cell": {"a": 18.106, "b": 7.96, "c": 12.368, "beta": 131.67}, "sites": [["Mg", "4e", 0, -0.0073, 0.25], ["Al", "8f", 0.0881, 0.2547, 0.533], ["Br", "8f", 0.0729, 0.2327, 0.19], ["Br", "8f", 0.0898, 0.2547, 0.7239], ["Br", "8f", 0.1598, 0.0115, 0.5302], ["Br", "8f", 0.1661, 0.4887, 0.5514]], "relaxed_in": "r²SCAN+rVV10", "starting_structure": "a calculated one from the Alexandria database"}, "values": {"electron_mass_mₑ": 0.38, "electron_masses_by_direction_mₑ": {"at 12° from c": 0.31, "along b": 0.39, "at 12° from the normal to the bc plane": 0.51}, "electron_density_of_states_mass_mₑ": 0.38, "effective_density_of_conduction_states_at_300_K_per_cm3": 5.9e+18, "conduction_bottom_at": "Γ", "distance_to_the_next_conduction_band_eV": 0.83, "hole_mass_mₑ": 5.2, "hole_masses_by_direction_mₑ": {"at 7° from a": 3.1, "along b": 7.8, "at 7° from the normal to the ab plane": 7.8}, "hole_density_of_states_mass_mₑ": 9.1, "effective_density_of_valence_states_at_300_K_per_cm3": 6.9e+20, "valence_top_at": "near k = (0.08, 0.27, 0.04)", "distance_to_the_next_valence_band_eV": 0.0}, "ground_state": {"method": "r²SCAN+rVV10", "program": "dft", "energy_above_hull_meV_per_atom": 0, "magnetic_order": "none"}, "notes_on_the_results": {"notes": ["The remaining notes are on the crystal's structure and ground state.", "The crystal's relaxation moved far from the starting structure."]}, "run_times": {"this_property": ["r²SCAN+rVV10 single point with band energies, 6 runs (22 atoms, 18 k-points): from 12 s (bands at 60 k-points) to 60 s (bands at 320 k-points) on 16 vCPUs (Intel Xeon), summing to 3.0 min.", "r²SCAN+rVV10 single point with band energies (22 atoms, 18 k-points, bands at 1 k-point): 11 s on 4 vCPUs (AMD EPYC).", "BoltzTraP2, band interpolation and Boltzmann transport (22 atoms, 11 bands, 534 irreducible k-points): 18 s on 4 vCPUs (AMD EPYC).", "Together these used 50 vCPU-minutes."]}}